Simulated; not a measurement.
{"formula": "KC4O3SF9", "space_group": "P-1", "property": "effective masses", "method": {"name": "r²SCAN+rVV10 without spin–orbit coupling or phonons, as the bare bands' conductivity masses, averaged over each edge's carriers at 300 K", "program": "The DFT code and BoltzTraP2 26.3.1", "known_error": "We have no test on bands as narrow as its holes', whose masses depend strongly on the functional, and whose real carriers often hop as small polarons, while in our tests the electrons' masses of 12 semiconductors were 8% off HSE06's."}, "notes": ["A carrier's mass is the harmonic mean over directions.", "The distance to the next band is the least at one k-point, among the states within 0.1 eV of the edge.", "A density-of-states mass gives the effective density of states at 300 K, and can lie under the conductivity mass where a band isn't parabolic.", "Values are capped at 50 mₑ. A heavier mass is only rough, and the interpolation's noise can make it far too light.", "Coordinates of k are in the reciprocal axes of the conventional cell.", "The remaining notes are on the crystal's structure and ground state.", "The gap of a halide in r²SCAN+rVV10 is typically 25 to 35% too narrow, by our tests."], "values": {"electron_mass_mₑ": 2.8, "electron_masses_by_direction_mₑ": {"at 19° from [1−10]": 1.9, "at 22° from a": 2.5, "at 5° from the normal to the ab plane": 6.0}, "electron_mass_within_layers_mₑ": 2.2, "electron_density_of_states_mass_mₑ": 3.1, "effective_density_of_conduction_states_at_300_K_per_cm3": 1.4e+20, "conduction_bottom_at": "zone-boundary point k = (0.5, 0, 0)", "distance_to_the_next_conduction_band_eV": 0.01, "hole_mass_mₑ": 18, "hole_masses_by_direction_mₑ": {"along a": 7.1, "at 3° from b": 45, "normal to the ab plane": "over 50"}, "hole_mass_within_layers_mₑ": 12, "hole_density_of_states_mass_mₑ": 13, "effective_density_of_valence_states_at_300_K_per_cm3": 1.2e+21, "valence_top_at": "zone-boundary point k = (0.5, 0, 0)", "distance_to_the_next_valence_band_eV": 0.04}, "structure": {"cell": {"a": 4.98, "b": 5.441, "c": 16.671, "alpha": 83.07, "beta": 86.18, "gamma": 87.32}, "sites": [["K", "2i", 0.0261, 0.2513, 0.0834], ["C", "2i", 0.32, 0.798, 0.4253], ["C", "2i", 0.3138, 0.6392, 0.354], ["C", "2i", 0.3846, 0.7843, 0.2694], ["C", "2i", 0.4774, 0.614, 0.2039], ["O", "2i", 0.1906, 0.7551, 0.0789], ["O", "2i", 0.3406, 0.3848, 0.9454], ["O", "2i", 0.4481, 0.9809, 0.8974], ["S", "2i", 0.4702, 0.7685, 0.0979], ["F", "2i", 0.0649, 0.5532, 0.3549], ["F", "2i", 0.1737, 0.0082, 0.4101], ["F", "2i", 0.1621, 0.9184, 0.2457], ["F", "2i", 0.2162, 0.6704, 0.4924], ["F", "2i", 0.2691, 0.4729, 0.7833], ["F", "2i", 0.3151, 0.4181, 0.2119], ["F", "2i", 0.4182, 0.0602, 0.7238], ["F", "2i", 0.4279, 0.1491, 0.563], ["F", "2i", 0.5089, 0.5535, 0.6325]], "relaxed_in": "r²SCAN+rVV10", "starting_structure": "a measured one from the Crystallography Open Database"}, "ground_state": {"method": "r²SCAN+rVV10", "program": "dft", "energy_above_hull_meV_per_atom": 148, "magnetic_order": "none"}, "notes_on_the_results": {"notes": ["Holes, whose edge lies at the zone-boundary point k = (0.5, 0, 0): 7.14 mₑ along a, 45.2 at 3° from b and over 100000 normal to the ab plane, with a harmonic mean of 18.5. Within the layers the mass runs from 7.14 mₑ along a to 45.2 at 3° from b, with a harmonic mean of 12.3. Their density-of-states mass, with all bands and valleys, is 12.9 mₑ. At the edge's own wavevector, the next band lies 0.04 eV lower. Among the states within 0.1 eV of the edge, that vertical distance is no smaller.", "The remaining notes are on the crystal's structure and ground state.", "Its volume ends 6% smaller than in the measured structure from which it began. The calculation leaves out thermal and zero-point expansion."]}, "run_times": {"this_property": ["r²SCAN+rVV10 single point with band energies, 6 runs (36 atoms, 24 k-points): from 8 s (bands at 1 k-point) to 50 s (bands at 320 k-points) on 16 vCPUs (AMD EPYC), summing to 3.0 min.", "BoltzTraP2, band interpolation and Boltzmann transport (36 atoms, 7 bands, 413 irreducible k-points): 7 s on 4 vCPUs (Intel Xeon).", "Together these used 49 vCPU-minutes."]}}